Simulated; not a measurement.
{"formula": "TiV3W4", "space_group": "Pmmm", "property": "optical response and colour of a metal", "method": {"name": "r²SCAN", "program": "dft", "known_error": "In our tests on 21 metals, its reflectance near 633 nm missed the measured one by 4 percentage points in the median, but by 19 to 28 in copper, TiN and AuAl₂, and in an earlier test by 38 in VN."}, "notes": ["The spectrum is that of independent particles, without local fields or spin–orbit coupling. The free electrons' damping isn't calculated, but taken as 0.1 eV. The transitions between bands are smeared by 0.1 eV, and their lifetimes, which would smooth peaks and dips, are left out.", "A reflectance is a flat surface's at normal incidence, and the colour is that of its mirror reflection in daylight. They and ε are means over polarisations. The film is free-standing and has that mean ε, and the sunlight is AM1.5G. The sphere is far smaller than the wavelength, and a value for a range is a mean over photon energy.", "The lowest plasmon is taken as the first energy at which ε₁ rises through zero with an ε₂ under 2, or under 5 if that zero is sharp. The strongest peak of energy loss can lie far higher. Over 8 eV ε₁ often grazes zero, so the plasmon can be many eV wide, and another zero could have counted. Its energy hasn't been tested against measurement."], "values": {"unscreened_plasma_energy_of_free_electrons_eV": 6.66, "least_unscreened_plasma_energy_over_polarisations_eV": 5.94, "polarisation_of_plasmon_and_onset": "along a", "lowest_plasmon_eV": 16.11, "interband_onset_eV": null, "reflectance_percent": {"450 nm": 54, "550 nm": 56, "633 nm": 56, "650 nm": 56}, "permittivity_at_633_nm": {"ε1": 0.97, "ε2": 24}, "interband_ε2": {"0.5 eV": 97, "0.75 eV": 33, "1 eV": 21, "1.25 eV": 18, "1.5 eV": 19, "2 eV": 23, "3 eV": 20, "5 eV": 21}, "colour_CIELAB": {"L*": 79, "a*": 0, "b*": 2, "C*": 2}, "sunlight_absorbed_by_an_opaque_piece_percent": 35, "daylight_through_a_10_nm_film_percent": 19, "width_of_hyperbolic_range_eV": 0.0, "absorption_of_a_small_sphere_in_water_um2_per_um3": {"400 to 700 nm": 11, "700 to 1350 nm": 5.1}, "mean_interband_ε2_from_800_to_2500_nm": 30}, "structure": {"cell": {"a": 3.084, "b": 4.391, "c": 8.719}, "sites": [["Ti", "1a", 0, 0, 0], ["V", "1c", 0, 0, 0.5], ["V", "2r", 0, 0.5, 0.2501], ["W", "1f", 0.5, 0.5, 0], ["W", "1h", 0.5, 0.5, 0.5], ["W", "2s", 0.5, 0, 0.2587]], "relaxed_in": "r²SCAN", "starting_structure": "a calculated one from the Alexandria database"}, "ground_state": {"method": "r²SCAN", "program": "dft", "energy_above_hull_meV_per_atom": 61, "magnetic_order": "none"}, "notes_on_the_results": {"notes": ["The free electrons' plasma energy is 6.66 eV (7.5 along a, 6.5 along b and 5.9 along c). The plasmon is given for light polarised along a, where the crystal conducts best. That polarisation's ε₁ first rises through zero at 1.82 eV, but with an ε₂ of 23 that is too damped to count as a plasmon. The lowest zero that is sharp, or has little loss, is the plasmon at 16.11 eV.", "Up to 8 eV, the mean ε₂ of the transitions between bands has local peaks of 23 at 2.1 eV and 24 at 4.8 eV. For light polarised along a, the ε₂ of the transitions between bands is already over 1 at 0.3 eV, the lowest energy that is looked at, so no onset is given. A clear window, in which it stays under 1 just above the plasmon, is looked for only where the plasmon lies under 5 eV.", "Between 0.5 and 5 eV, a small sphere of it in water absorbs with its most prominent peak at 4.40 eV, where its cross-section for each volume is 27 μm² per μm³ and ε is 0.30 + 17i for the polarisation that absorbs most. The sphere's plasmon needs ε₁ near −3.5 and a small ε₂.", "From 3.54 eV to 4.02 eV, ε₁ is negative for one polarisation and positive for another, and that is the widest of several such stretches. But to count as hyperbolic it has to be larger in size than ε₂ in both, and no such range is 0.05 eV wide. Within that stretch it comes nearest at 3.80 eV, where ε is −0.56 + 18i along a, −0.97 + 19i along b and 0.83 + 19i along c."]}, "run_times": {"this_property": ["r²SCAN single point with independent-particle optics (8 atoms, 512 k-points, 133 bands, k·p interpolation between the k-points): 1.7 min on 4 vCPUs (AMD EPYC)."]}}